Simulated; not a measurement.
{"formula": "RbAgCl2", "space_group": "Cmcm", "property": "relaxed structure and formation energy", "method": {"name": "r²SCAN+rVV10", "program": "dft"}, "notes": ["A learned potential took the relaxation's first steps, and DFT finished it. No distortion of lower symmetry was looked for, except any that an order of spins or orbitals brings, so the crystal may be unstable against one.", "The hull is built from a list of measured and predicted phases of these elements, in the same method. Most of those were relaxed by a learned potential and then loosely by DFT, which in a few left the potential's cell as it was.", "In our tests the cohesive energies of 22 transition metals missed by 0.4 eV per atom on average, and a compound carries its elements' errors in proportion.", "A label such as Cl1 counts that element's sites, in the structure's order.", "The formation energy is relative to bcc Rb, fcc Ag and Cl₂ molecules.", "r²SCAN+rVV10 puts Cu's and Ag's filled d levels too high, so such a compound's gap is typically 1 to 2 eV too narrow, and can close."], "structure": {"cell": {"a": 4.369, "b": 14.613, "c": 7.155}, "sites": [["Rb", "4c", 0, 0.3852, 0.25], ["Ag", "4c", 0, 0.1296, 0.25], ["Cl", "4a", 0, 0, 0], ["Cl", "4c", 0, 0.7176, 0.25]], "relaxed_in": "r²SCAN+rVV10", "before_relaxation": {"source": "a calculated one, made by putting other elements into a structure from the Materials Project or the Crystallography Open Database and relaxing it with the learned potential PET-OMat", "space_group": "Cmcm", "cell": {"a": 4.368, "b": 15.114, "c": 7.626}, "sites": [["Rb", "4c", 0, 0.3833, 0.25], ["Ag", "4c", 0, 0.1217, 0.25], ["Cl", "4a", 0, 0, 0], ["Cl", "4c", 0, 0.7117, 0.25]]}}, "values": {"formation_energy_eV_per_atom": -1.463, "energy_above_hull_meV_per_atom": 22, "cohesive_energy_eV_per_atom": 3.12, "band_gap_eV": 2.61, "gap_is_direct": false, "least_direct_gap_eV": 2.73, "density_g_per_cm3": 3.84, "volume_Å3_per_atom": 28.55, "magnetic_order": "none", "dimensions_of_bonding": 3, "is_polar": false, "nearest_neighbours_Å": {"Ag–Cl": 2.54, "Rb–Cl": 3.28}, "neighbours": {"Rb": "8 Cl (6 at 3.28 and 2 at 3.88 Å) and 1 Ag at 3.73 Å", "Ag": "4 Cl (2 at 2.54 and 2 at 2.60 Å) [AgCl₄, with angles of 87, 112 and 119°]", "Cl1": "2 Ag at 2.60 Å (180° apart) and 4 Rb at 3.28 Å", "Cl2": "2 Ag at 2.54 Å (119° apart) and 4 Rb (2 at 3.28 and 2 at 3.88 Å)"}, "lowest_mixture_of_other_formulas": [{"formula": "Rb2AgCl3", "space_group": "Pnma", "share_of_atoms": 0.75, "formation_energy_eV_per_atom": -1.755, "structure_is_from": "the Materials Project"}, {"formula": "AgCl", "space_group": "Fm-3m", "share_of_atoms": 0.25, "formation_energy_eV_per_atom": -0.673, "structure_is_from": "the Materials Project"}], "energy_above_that_mixture_meV_per_atom": 22}, "notes_on_the_results": {"notes": ["Through its 4 Cl, Ag shares corners with 4 Ag (Ag–Cl–Ag 119 to 180°). That count leaves out Rb.", "Another structure of this formula, one built by analogy with a form of CsAgCl₂, in space group Cmcm too but with its atoms arranged differently, lies 15 meV per atom below the crystal. That structure has a formation energy of −1.478 eV per atom and 26.6 Å³ per atom, and is listed with 8 atoms in its primitive cell. On its own mesh of k-points, that structure's gap is 2.6 eV in r²SCAN+rVV10.", "No moments survive from a start with parallel spins.", "The band gap is indirect, from the zone-boundary point k = (0, 1, 0) to Γ. The least direct gap lies at Γ. Here k is in the reciprocal axes of the conventional cell."], "on_the_method": {"known_error": "On compounds with a large volume per atom in our tests, it missed measured formation enthalpies by 0.06 eV per atom and volumes by 1.7% on average. Its competing phases and elements may have used any of our builds. Put on one zero, their energies agreed within 0.13 meV per atom in nine of ten, but about one magnetic run in fifty ended in another state."}}, "run_times": {"relaxation_and_ground_state": ["r²SCAN+rVV10 single point, 2 runs (8 atoms): 17 s (160 k-points) and 18 s (48 k-points, spin-polarised) on 4 vCPUs (Intel Xeon).", "r²SCAN+rVV10 relaxation (8 atoms, 48 k-points, 5 steps): 18 s on 4 vCPUs (Intel Xeon).", "r²SCAN+rVV10 single point with band energies, 2 runs (8 atoms, 48 k-points): 13 s (bands at 8 k-points) and 22 s (bands at 71 k-points) on 4 vCPUs (Intel Xeon).", "Together these used 5.9 vCPU-minutes."]}}